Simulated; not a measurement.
{"formula": "SrPd", "space_group": "Cmcm", "property": "Seebeck coefficient against doping and temperature", "of": {"carriers": "holes"}, "method": {"name": "Boltzmann equation at a constant relaxation time, on r²SCAN's bands with spin–orbit coupling", "program": "The DFT code and BoltzTraP2 26.3.1", "known_error": "In our tests on six undoped semimetals at 300 K, it had the wrong sign in four, and missed the measured coefficients by 9 to 177 μV/K. In later tests with the DFT code on ScAs and WSi₂, whose bands overlap by over 1 eV, it had the right signs, and missed their small coefficients by up to 7 μV/K. Our only test on a doped crystal whose bands overlap by over 0.1 eV in r²SCAN was Cu₃SbSe₄, which is really a semiconductor, and there it missed measured coefficients by up to 340 μV/K."}, "notes": ["BoltzTraP2 interpolated the bands from 636 k-points that symmetry leaves distinct, and misses further points near the edges by about 7 meV.", "Each mass is that of one parabolic band with as many holes and the same conductivity or Seebeck coefficient. Those are of the holes alone, and count the undoped crystal's own among them.", "The values without an axis are for grains of all orientations side by side.", "While one sign of carrier conducts, the coefficient depends on how the relaxation time changes with energy, and not on its length. The second set of values has scattering in proportion to the density of states, which in doped crystals missed measurements by more, nearly always falling short, and sometimes had the wrong sign. Among undoped semimetals it had the measured sign in CoSi, NbP, NbAs, TaAs and ScAs, but on r²SCAN's bands not in Fe₂VAl.", "Doping only moves the Fermi level in the static crystal's bands, which is crude at 10²¹ per cm³. Phonon drag and polarons are left out, and whether the crystal can be so doped or so heated isn't calculated."], "caution": "Some of these results are doubtful; see the notes after them.", "structure": {"cell": {"a": 4.244, "b": 11.335, "c": 4.514}, "sites": [["Sr", "4c", 0, 0.139, 0.25], ["Pd", "4c", 0, 0.429, 0.25]], "relaxed_in": "r²SCAN", "starting_structure": "a calculated one from the Materials Project"}, "values": {"net_doping_per_cm3": [1e+18, 1e+19, 1e+20, 1e+21], "seebeck_coefficient_microvolt_per_K": {"300 K": [-2, -2, 6, 33], "600 K": [-14, -13, -6, 40], "900 K": [-19, -18, -13, 30]}, "seebeck_coefficient_with_scattering_by_density_of_states_microvolt_per_K": {"300 K": [-44, -44, -38, 17], "600 K": [-60, -60, -57, -11], "900 K": [-63, -63, -62, -38]}, "seebeck_coefficient_by_axis_microvolt_per_K": {"a": {"300 K": [-10, -10, -10, -2], "600 K": [-23, -23, -21, -2], "900 K": [-34, -34, -32, -7]}, "b": {"300 K": [8, 8, 14, 32], "600 K": [-2, -2, 5, 42], "900 K": [-12, -11, -6, 34]}, "c": {"300 K": [-4, -2, 11, 49], "600 K": [-16, -15, -5, 57], "900 K": [-15, -14, -8, 44]}}, "conductivity_over_relaxation_time_1e18_per_ohm_m_s": {"300 K": [69, 69, 70, 93], "600 K": [88, 87, 87, 99], "900 K": [110, 110, 110, 110]}, "conductivity_over_relaxation_time_by_axis_1e18_per_ohm_m_s": {"a": {"300 K": [65, 65, 64, 60], "600 K": [70, 69, 68, 64], "900 K": [77, 76, 75, 70]}, "b": {"300 K": [63, 63, 64, 88], "600 K": [76, 76, 76, 92], "900 K": [92, 92, 91, 99]}, "c": {"300 K": [80, 80, 81, 130], "600 K": [120, 120, 120, 140], "900 K": [150, 150, 150, 160]}}, "undoped_seebeck_coefficient_microvolt_per_K": {"300 K": -2, "600 K": -14, "900 K": -19}, "undoped_seebeck_coefficient_with_scattering_by_density_of_states_microvolt_per_K": {"300 K": -44, "600 K": -60, "900 K": -63}, "undoped_seebeck_coefficient_by_axis_microvolt_per_K": {"a": {"300 K": -10, "600 K": -23, "900 K": -34}, "b": {"300 K": 7, "600 K": -2, "900 K": -12}, "c": {"300 K": -4, "600 K": -16, "900 K": -15}}, "undoped_conductivity_over_relaxation_time_1e18_per_ohm_m_s": {"300 K": 69, "600 K": 88, "900 K": 110}, "undoped_conductivity_over_relaxation_time_by_axis_1e18_per_ohm_m_s": {"a": {"300 K": 65, "600 K": 70, "900 K": 77}, "b": {"300 K": 63, "600 K": 76, "900 K": 92}, "c": {"300 K": 80, "600 K": 120, "900 K": 150}}, "undoped_carriers_of_each_sign_per_cm3": {"300 K": 2.7e+20, "600 K": 3.9e+20, "900 K": 5.4e+20}, "fermi_level_below_the_valence_band_top_eV": {"300 K": [0.08, 0.08, 0.09, 0.17], "600 K": [0.07, 0.07, 0.08, 0.16], "900 K": [0.05, 0.05, 0.06, 0.15]}, "conductivity_mass_in_electron_masses": {"300 K": [0.34, 0.34, 0.35, 0.41], "600 K": [0.4, 0.4, 0.4, 0.44], "900 K": [0.45, 0.45, 0.45, 0.49]}, "seebeck_mass_in_electron_masses": {"300 K": [2.3, 2.3, 2.3, 2.2], "600 K": [2.2, 2.2, 2.2, 2.1], "900 K": [2.1, 2.1, 2.1, 2.0]}, "highest_power_factor_over_relaxation_time_1e10_W_per_m_K2_s": {"300 K": 9.8, "600 K": 16, "900 K": 10}, "doping_at_that_power_factor_per_cm3": {"300 K": 1e+21, "600 K": 1e+21, "900 K": 1e+21}, "seebeck_coefficient_at_that_power_factor_microvolt_per_K": {"300 K": 33, "600 K": 40, "900 K": 30}, "overlap_of_these_bands_eV": 0.35}, "ground_state": {"method": "r²SCAN", "program": "dft", "energy_above_hull_meV_per_atom": 0, "magnetic_order": "none"}, "notes_on_the_results": {"notes": ["The undoped crystal's own electrons and holes change the coefficient by 10 μV/K or more up to 10²¹ per cm³ at 300 K, up to 10²¹ at 600 K and up to 10²¹ at 900 K, and the second set's often at heavier doping and lower temperature too. Those values, of which some even have their sign reversed, hang on the overlap, and on giving electrons and holes the same relaxation time.", "The bands have an overlap of 0.35 eV, against an overlap of 0.46 eV without spin–orbit coupling. A narrow gap or an overlap can change much with the method, and these results with it.", "Within 0.3 eV of their top, the valence bands have maxima at a point near k = (0.33, 0, 0.12) (4 valleys) and at a point near k = (0, 0, 0.27) (2 valleys, 0.06 eV lower). Here k is in the reciprocal axes of the conventional cell. Valleys with a barrier of under 15 meV between them count as one.", "If the real crystal has a gap, even HSE06 may leave it too narrow or closed, since the structure was relaxed without one, which can move the bonds that set it.", "The undoped values hang on the overlap, and the coefficient above all on the assumption that electrons and holes have the same relaxation time.", "The highest power factor is sought among the dopings of 10¹⁷ to 10²¹ per cm³ that give the coefficient the carriers' own sign, and leave the Fermi level within 0.5 eV of the overlap. At 300, 600 and 900 K it is still rising at one of those limits. At 300, 600 and 900 K its coefficient is under 100 μV/K in size, so the carriers' own conduction of heat would leave a poor thermoelectric."]}, "run_times": {"this_property": ["r²SCAN+SOC single point with band energies, 4 runs (4 atoms, 480 k-points): from 12 s (bands at 32 k-points) to 26 s (bands at 268 k-points) on 16 vCPUs (AMD EPYC), summing to 71 s.", "BoltzTraP2, band interpolation and Boltzmann transport (4 atoms, 5 bands, 636 irreducible k-points): 40 s on 4 vCPUs (Intel Xeon).", "BoltzTraP2, band interpolation and search for valleys (4 atoms, 5 bands, 636 irreducible k-points): 34 s on 4 vCPUs (Intel Xeon).", "Together these used 24 vCPU-minutes."]}}